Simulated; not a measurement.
{"formula": "LiScSi2O6", "space_group": "P2_1/c", "property": "elastic stiffness", "method": {"name": "r²SCAN, from the stresses under small strains with the atoms relaxed, at 0 K", "program": "dft", "known_error": "In our tests of r²SCAN on semiconductors and insulators without moments, the bulk modulus was typically 6% from the measured one (167 crystals), and the shear modulus 4%, mostly too high (57)."}, "notes": ["The remaining notes are on the crystal's structure and ground state.", "The gap in r²SCAN is typically 20 to 30% too narrow, by our tests."], "caution": "Some of these results are doubtful; see the notes after them.", "values": {"bulk_modulus_GPa": null, "shear_modulus_GPa": null, "young_modulus_GPa": null, "poisson_ratio": null, "elastically_stable": null, "elastic_constants_GPa": null, "density_g_per_cm3": 3.08}, "structure": {"cell": {"a": 9.377, "b": 8.979, "c": 5.347, "beta": 101.96}, "sites": [["Li", "4e", 0.2482, 0.0027, 0.0085], ["Sc", "4e", 0.2505, 0.1434, 0.5099], ["Si", "4e", 0.05, 0.6635, 0.7626], ["Si", "4e", 0.4501, 0.6638, 0.2189], ["O", "4e", 0.1071, 0.744, 0.5276], ["O", "4e", 0.1199, 0.5, 0.7844], ["O", "4e", 0.1283, 0.1673, 0.796], ["O", "4e", 0.3712, 0.1649, 0.2211], ["O", "4e", 0.3749, 0.505, 0.2382], ["O", "4e", 0.398, 0.7264, 0.9267]], "relaxed_in": "r²SCAN", "starting_structure": "a calculated one from the Materials Project"}, "ground_state": {"method": "r²SCAN", "program": "dft", "energy_above_hull_meV_per_atom": 0, "magnetic_order": "none"}, "notes_on_the_results": {"notes": ["A strain of about 1% moves atoms by up to 0.19 Å, too far for the stresses to be taken as linear in it, so there are no reliable elastic constants. The crystal is very soft along that motion, or unstable. Atoms of the site O6, counting that element's sites in the structure's order, move furthest, one of them roughly along [011], under the strain ε₃ = +1% (x along a and y in the plane of a and b).", "A linear fit to the stresses all the same gives, in GPa, C₁₁ = 188, C₁₂ = 77.3, C₁₃ = 37.7, C₂₂ = 156, C₂₃ = 41.7, C₃₃ = 164, C₄₄ = 81.9, C₅₅ = 62.4, C₆₆ = 77.8, C₁₅ = −11.6, C₂₅ = 12.3, C₃₅ = −20.5, C₄₆ = 6.8 (atoms relaxed under strains of about 1%, x along a and y in the plane of a and b). Hill's mean of those gives a bulk modulus of 90.1 GPa and a shear modulus of 64.7 GPa. These numbers may be far off, and don't count as results."]}, "run_times": {"this_property": ["r²SCAN relaxation in a fixed cell for the elastic constants, 8 runs (40 atoms, 54 k-points): from 19 s (6 steps) to 58 s (13 steps) on 16 vCPUs, summing to 5.6 min."]}}